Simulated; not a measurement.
{"step": "Si3H8* → SiH3SiH2* + SiH3*", "covered_by": "(Cp)*, 6 in the cell, or 4.0 a nm²", "abbreviations": {"Cp": "cyclopentadienyl, C5H5"}, "face": "CoSi₂(111)", "about": "Part of a network of reactions for the thermal atomic layer deposition of CoSi2 on itself. The slab was cut from the crystal at rev-vdW-DF2's lattice (a = 5.349 Å), and is 10.7 Å thick, with its lowest 50% of atoms held and Si outermost. In rev-vdW-DF2 it had the lowest surface energy of 18 endings of 9 low-index faces that aren't polar, each in its smallest cell, at chemical potentials midway between those of the film's equilibria with its two neighbouring solids. In rev-vdW-DF2's tests of this slab with Cl, CO and an adatom, a finer k-mesh than the energies' moved an energy of adsorption by up to 0.02 eV (1.6%), a wider cell (where the site was the same) by 0.01 eV (1.2%), and more held layers by 0.09 eV (7.5%), where the percentages are of those energies' mean size.", "method": "Plane-wave PAW DFT in our DFT code. rev-vdW-DF2 made the structures and vibrations, from starts that learned potentials proposed, and r²SCAN+rVV10, optB88-vdW and RPBE are single points on those structures. optB88-vdW is close kin to rev-vdW-DF2, so their agreement shows little. RPBE has no dispersion, so it binds large fragments too weakly, to the slab and to each other. A star marks what is adsorbed. Energies are electronic, with no zero-point energy unless they say so. PET-MAD ran with D3 dispersion. The slab is Co48Si96, with its lowest 72 atoms held, in a cell of 1.49 nm² by 32.5 Å, with a dipole correction. Its k-mesh is 2×2 shifted for structures and 3×3 shifted for energies, which are extrapolated from a Gaussian smearing of 0.2 eV. Each energy had a search for lower electronic states. rev-vdW-DF2's also tested for a magnet, and the other methods have spin only where it found one. In a bond or a structure the slab's atoms are marked (s) and the layer's (l), and z is from the slab's highest atom under the layer alone. Atoms count as bonded within 1.22 times the sum of their covalent radii plus 0.1 Å, and hollows of different stacking aren't told apart. Wavenumbers are with the slab held still, so by the reduced mass the stretch of a bond to one of its atoms is too low, by up to about half where that atom is much the lighter. The layer is held still too, so the stretch of a heavy atom's bond to one of its light atoms can be several times too low. The layer's copies are spectators, and whatever the equation names is added to them. Every structure has that same count, which stay whole on the slab but are arranged anew, and its energy is taken against the layer alone, as its own search arranged it, which needn't be the lowest way. What is added can squeeze the spectators into the rest of a small cell, which can cost more than on a wide face at this coverage. Only a metal atom that is added, bare or in a complex, may bond to spectators, and not if one of its ligands is their like. Any other bond to one counts as another species, and so as another step. Whether such a layer would form, or last at a process's temperature, isn't tested here. Each reactant and product is at its lowest found, in a cell of its own with the whole layer. But Si3H8* was sought by landing the free molecule, so a lower form may lie behind a barrier. A path may pass through such a form, and the values still count from the given one.", "the_layer_alone_in_rev-vdW-DF2": {"copies_by_their_bonds": {"C to 1 Si": 3, "C to 1 Co; C to 1 Si (×2)": 1, "C to 1 Co; C to 1 Co and 1 Si; C to 1 Si": 1, "C to 1 Co and 1 Si (×4); C to 1 Si": 1}}, "search": "The learned potential PET-MAD began 36 scans and 80 guesses with the bonds half made, tried tops in 64 further arrangements of the spectators, and refined the lowest. DFT tried 1 of its lowest paths, and a lower one may exist. Moves between sites, of the spectators too, are taken to be faster than the step.", "known_errors": ["Against 15 barriers of small molecules on Ru, Rh, Ir and NiAl, derived from measurements (three are those of functionals that match molecular beams, one of them RPBE), the mean absolute error was 0.41 eV (46% of the mean size) in rev-vdW-DF2, 0.50 (55%) in r²SCAN+rVV10, 0.35 (39%) in optB88-vdW and 0.16 (18%) in RPBE. On average rev-vdW-DF2 put the 7 from the gas 0.56 eV (77%) too low, the 5 splittings on the surface 0.29 eV (31%) too low and the 3 recombinations 0.28 eV (22%) too high. In rev-vdW-DF2, 29 differences between them of over 0.2 eV (0.87 on average) were 58% off, and 86% had the right sign. So rev-vdW-DF2 missed our pass mark (0.2 eV and 25%, with differences under 50% off and 85% right in sign). RPBE met it. Trends between faces are barely tested. No measured case had a halogen, a precursor or a large ligand, or was on Mo or a silicide.", "That check is of clean faces. Among spectators only two values were checked, water's binding among O on Ru and CO's barrier to burning among O on Rh (with 0.44 of a layer, against the measured 0.5), and the mean absolute error was 0.18 eV (20% of the mean size) in rev-vdW-DF2, 0.33 (37%) in r²SCAN+rVV10, 0.18 (21%) in optB88-vdW and 0.27 (30%) in RPBE. These are too few for a pass.", "A lower arrangement may exist. A fragment that is no step's reactant has seldom had such a start.", "Of 161 random states and tops on covered faces, a search twice as long from another seed found one lower by over 0.1 eV for 29 (18%), by 1.12 eV at most, and only a higher one for 25. It found one for 1 of the 2 that had none.", "In 14 random cases with no spin in the narrower cells, VASP's r²SCAN+rVV10 gave the saddles' heights over their two ends within 0.008 eV of this program's on average (1.0% of their mean size), and 0.04 eV at worst."], "outcome": "On the lowest proposed path DFT found no saddle, and its products relaxed straight back to the reactants. The path may rise further, so the barrier is a lower bound for it. The top is no stationary point: DFT relaxed it with its reacting coordinates held where PET-MAD's path was highest, and with springs on any other bond within the adsorbate that was about to part.", "top_above_the_reactants_eV": {"covered": {"rev-vdW-DF2": 2.91, "r²SCAN+rVV10": 3.04, "optB88-vdW": 2.86, "RPBE": 2.74, "range": "0.30 eV, 10% of their mean size (0.18 eV without RPBE)"}, "clean": {"rev-vdW-DF2": 0.76, "r²SCAN+rVV10": 0.73, "optB88-vdW": 0.88, "RPBE": 0.97}}, "top_above_the_free_molecule_eV": {"covered": {"rev-vdW-DF2": 2.31, "r²SCAN+rVV10": 2.35, "optB88-vdW": 2.12, "RPBE": 3.03, "range": "0.91 eV, 37% of their mean size (0.23 eV without RPBE)", "signs": "agree"}, "clean": {"rev-vdW-DF2": 0.24, "r²SCAN+rVV10": 0.24, "optB88-vdW": 0.26, "RPBE": 1.26}}, "top_above_the_products_eV": {"covered": {"rev-vdW-DF2": 3.25, "r²SCAN+rVV10": 3.31, "optB88-vdW": 3.39, "RPBE": 1.63, "range": "1.76 eV, 61% of their mean size (0.14 eV without RPBE)"}, "clean": {"rev-vdW-DF2": 2.59, "r²SCAN+rVV10": 3.16, "optB88-vdW": 2.3, "RPBE": 2.45}}, "reaction_energy_eV": {"covered": {"rev-vdW-DF2": -0.34, "r²SCAN+rVV10": -0.27, "optB88-vdW": -0.54, "RPBE": 1.11, "range": "1.65 eV, 292% of their mean size (0.27 eV without RPBE)", "signs": "differ, but only by RPBE's"}, "clean": {"rev-vdW-DF2": -1.83, "r²SCAN+rVV10": -2.43, "optB88-vdW": -1.42, "RPBE": -1.48}}, "rates": {"about": "By transition-state theory, at kT/h over the highest in free energy of the top and the two sides, with no tunnelling, diffusion or count of equivalent paths. Where two fragments meet, a constant is per site, and is to be multiplied by both coverages. The adsorbate's atoms vibrate harmonically on a rigid slab, with imaginary modes and those under 50 cm⁻¹ raised to that, which understates the entropy of what is loosely bound. They leave out the layer's own vibrations and the entropy of its arrangements.", "°C": [200, 300, 400], "forward": {"rev-vdW-DF2_zero_point_change_to_the_top_eV": -0.11, "rev-vdW-DF2_prefactor_over_the_top_at_300_°C_per_s": "8.4e+13", "log10_rate_constant_per_s": {"rev-vdW-DF2": [-16.1, -10.7, -7.0], "r²SCAN+rVV10": [-17.4, -11.8, -7.9], "optB88-vdW": [-15.5, -10.2, -6.5], "RPBE": [-14.2, -9.2, -5.7], "range": [3.2, 2.6, 2.2], "range_without_RPBE": [1.9, 1.6, 1.4]}}, "backward": {"rev-vdW-DF2_zero_point_change_to_the_top_eV": -0.13, "rev-vdW-DF2_prefactor_over_the_top_at_300_°C_per_s": "2.2e+16", "log10_rate_constant_per_s": {"rev-vdW-DF2": [-17.1, -11.1, -6.8], "r²SCAN+rVV10": [-17.7, -11.6, -7.3], "optB88-vdW": [-18.7, -12.4, -7.9], "RPBE": [0.1, 3.1, 5.3], "range": [18.8, 15.5, 13.2], "range_without_RPBE": [1.6, 1.3, 1.1]}}, "from_the_gas": {"about": "Of an ideal gas that is trapped at every collision, and then either leaves or takes this step, on 15 sites a nm². It assumes a free way to where the path begins, which may be a ready hole in the layer, so the real chance may be orders of magnitude lower.", "collisions_per_site_and_s_at_10_Pa": [8400.0, 7600.0, 7000.0], "log10_chance_per_collision_if_the_way_in_is_free": {"rev-vdW-DF2": [-26.8, -22.4, -19.3], "r²SCAN+rVV10": [-27.3, -22.8, -19.6], "optB88-vdW": [-24.8, -20.7, -17.8], "RPBE": [-34.6, -28.8, -24.7], "range": [9.8, 8.1, 6.9], "range_without_RPBE": [2.5, 2.1, 1.8]}}}, "in_rev-vdW-DF2": {"apart": {"Si3H8*": "it lies clear of the slab", "SiH3SiH2*": "Si to 1 Co and 1 Si; H to 1 Si", "SiH3*": "Si to 1 Co and 1 Si"}, "along_the_path": {"before": {"eV_against_the_top_on_the_structures_mesh": -2.8, "parting_Si5–Si8_Å": 2.35, "bonded": "it lies clear of the slab"}, "top": {"eV_against_the_top_on_the_structures_mesh": 0.0, "parting_Si5–Si8_Å": 4.22, "bonded": "it lies clear of the slab"}}, "at_the_top": {"bonds_to_the_slab_Å": "none, and the nearest contact is 4.37 Å", "own_bonds_Å": {"Si1–H2": 1.5, "Si1–H3": 1.49, "Si1–H4": 1.49, "Si1–Si5": 2.33, "Si5–H6": 1.49, "Si5–H7": 1.49, "Si8–H9": 1.5, "Si8–H10": 1.49, "Si8–H11": 1.49}, "bader_charge_e": -0.01, "bader_charges_e": {"Si1": 2.04, "Si5": 1.19, "Si8": 1.9}, "work_function_eV": {"the_layer_alone": 4.06, "with_it": 4.12}, "moment_of_the_cell_μB": 0.01, "wavenumbers_cm-1": "146i 31 36 44 50 63 69 83 101 192 194 221 268 380 406 423 525 612 648 815 896 903 905 907 916 2105 2122 2133 2149 2157 2163 2169 2182", "to_the_nearest_spectators_Å": ["H10–H(l) 2.34", "H3–H(l) 2.53", "Si8–H(l) 2.98"], "structure_Å": "Si1 0.00 0.00 5.40; H2 0.05 1.38 5.98; H3 -1.43 -0.44 5.35; H4 0.56 0.05 4.02; Si5 1.22 -1.52 6.68; H6 2.70 -1.30 6.70; H7 0.71 -1.68 8.07; Si8 0.63 -5.31 4.92; H9 -0.82 -5.62 4.67; H10 1.31 -5.04 3.62; H11 1.28 -6.42 5.67; H(l) 2.31 -6.58 2.16; H(l) -3.50 -0.41 3.89; H(l) -1.05 -3.86 2.93"}}, "notes": ["Some of the clean face's values are from a cell of another width.", "The two faces' tops are bound in unlike ways, so their difference includes a change of path.", "In RPBE the reactant lies above the free molecule at this structure, so barriers and rates from that state mean little there."], "notes_on_the_results": {"doubts": ["SiH3SiH2*, with the layer, moves an atom of the slab by about 0.8 Å, so it doesn't simply lie on the face as that was cut.", "SiH3SiH2* on the clean face is 0.34 eV higher in rev-vdW-DF2 in the lowest pose found with no bond past the usual limit."]}, "run_times": ["a search for a fragment's layers with the learned potential PET-MAD (244 atoms): 6,794 s on 16 vCPUs (AMD EPYC).", "anneals by molecular dynamics, and relaxations with a learned potential, and not DFT (204 atoms): 115 s on one shared H100.", "relaxations with a learned potential, and not DFT (204 atoms): 3 s on one shared H100.", "rev-vdW-DF2 relaxation of a slab in our DFT code, 4 runs (204 atoms): 220 to 486 s each on 16 vCPUs (AMD EPYC).", "rev-vdW-DF2 single point on a slab in our DFT code, with a search for lower electronic states, 4 runs (204 to 215 atoms): 369 to 1,913 s each on 32 vCPUs (AMD EPYC, Intel Xeon).", "a search for a fragment's poses with the learned potential PET-MAD (155 atoms): 873 s on 16 vCPUs (AMD EPYC).", "a search for a step's saddles with the learned potential PET-MAD, 2 runs (155 to 215 atoms): 4,178 to 6,697 s each on 16 vCPUs (AMD EPYC).", "a search for a fragment's poses among spectators with the learned potential PET-MAD (215 atoms): 1,101 s on 16 vCPUs (Intel Xeon).", "rev-vdW-DF2 search for a saddle and its ends in our DFT code, with the learned potential PET-MAD choosing the steps, 2 runs (215 atoms): 2,850 to 14,233 s each on 16 vCPUs (Intel Xeon).", "r²SCAN+rVV10 single point on a slab in our DFT code, with a search for lower electronic states, 3 runs (204 to 215 atoms): 282 to 648 s each on 32 vCPUs (AMD EPYC).", "optB88-vdW single point on a slab in our DFT code, with a search for lower electronic states, 3 runs (204 to 215 atoms): 84 to 486 s each on 32 vCPUs (AMD EPYC, Intel Xeon).", "RPBE single point on a slab in our DFT code, with a search for lower electronic states, 3 runs (204 to 215 atoms): 75 to 1,167 s each on 32 vCPUs (AMD EPYC, Intel Xeon).", "rev-vdW-DF2 single point on a slab in our DFT code, with a search for lower electronic states (204 atoms): 80 s on 16 vCPUs (AMD EPYC).", "rev-vdW-DF2 force constants of an adsorbate by finite differences in our DFT code, 4 runs (215 atoms): 847 to 7,391 s each on 16 vCPUs (AMD EPYC, Intel Xeon)."]}